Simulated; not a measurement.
{"film": "IrAl", "face": "IrAl(110)", "precursor": "Ir(C2H4)2Cp", "co_reactants": ["AlH(CH3)2"], "abbreviations": {"CpH": "cyclopentadiene, C5H6", "Cp": "cyclopentadienyl, C5H5"}, "about": "A calculated cycle of thermal atomic layer deposition (ALD), in growth on one face of the film itself, so it says nothing of nucleation on another material. Its values are calculated, and use a measurement only where they say so. The precursor and the process may never have been tried, and volatility wasn't calculated. * marks an adsorbed species, (g) a gas and (s) a solid. Formulas show which atoms are joined, and no multiple bonds.", "caveat": "In rev-vdW-DF2's tests of this slab with Cl, CO and an adatom, a finer k-mesh than the energies' moved an energy of adsorption by up to 0.04 eV (2.2%), a wider cell (where the site was the same) by 0.02 eV (1.0%), and more held layers by 0.08 eV (4.1%), where the percentages are of those energies' mean size.", "series": ["Thermal ALD on IrAl(110) with AlH(CH3)2, in which the metal's precursor changes", "Thermal ALD on IrAl(110) from Ir(C2H4)2Cp, in which the co-reactant changes", "Thermal ALD from Ir(C2H4)2Cp and AlH(CH3)2, in which the film or its face changes"], "conditions": "Ir(C2H4)2Cp at 10 Pa for 2 s, then AlH(CH3)2 at 100 Pa for 10 s, each followed by 5 s in vacuum. Single AlH(CH3)2 units are in equilibrium with larger molecules, which are taken to land as such units with no barrier.", "method": {"slab": "The slab was cut from the crystal at rev-vdW-DF2's lattice (a = 3.006 Å), and is 6.5 Å thick, with its lowest 50% of atoms held and Al and Ir outermost. In rev-vdW-DF2 it had the lowest surface energy, by only 1 to 3%, of 8 endings of 5 low-index faces that aren't polar, each in its smallest cell, at chemical potentials midway between those of the film's equilibria with its two neighbouring solids.", "dft": "Plane-wave PAW DFT in our DFT code. Each adsorbed fragment and each step was calculated alone on a slab about 11 to 14 Å wide. Learned potentials proposed poses and paths, and rev-vdW-DF2 gave the structures and the adsorbates' harmonic vibrations. r²SCAN+rVV10, optB88-vdW and RPBE are single points on those. optB88-vdW is close kin to rev-vdW-DF2, so their agreement shows little. RPBE has no dispersion, and can leave a molecule unbound on those structures, which acts as a false barrier to its landing, so its kinetics means little for bulky precursors.", "network": "The steps were listed by rule: the loss of each ligand, the scissions of small fragments, chosen transfers of H and of ligands, and the ways to volatile products. A step outside that list may be faster. A metal complex or silane that any of our cycles doses is taken only in the pose in which it lands, even where a step makes it on the face. Some have a form that is lower by 0.2 to about 2 eV, so such a step can be far too slow. A larger ligand breaks down only by the one or two routes that a rough search with the learned potential PET-MAD found easiest, and takes H in one order. That choice matters: for one Ru precursor, adding other cycles' carbon fragments cut the growth 7 to 600 times, and the precursor's own deposition thousands of times. The co-reactant by itself runs on all this cycle's steps, which depend on the precursor's ligands, so its own deposit, and whether growth counts as self-limited, can differ greatly between cycles on one face.", "rates": "Harmonic transition-state theory, on the adsorbates' own modes less a saddle's lowest, with those under 50 cm⁻¹ raised to that, and ideal gases with their full entropy. There's no tunnelling, and equivalent paths count once. Diffusion and a molecule's landing in its adsorbed state are assumed to have no barrier. An atom joins or leaves a solid, with no barrier, as a bare adatom. On a flat face a lone one usually lies well above the solid, so the last ligand may leave more easily at a real step or island. A metal atom can also do so with one of the face's O, as at a kink, and in a further run with one halogen. Either can give etching, which may or may not be real. Where DFT's layers of a compound film's own elements, or of Al or Zn, gather into islands, atoms also pass straight between those and the solids, which can speed etching as well as growth, though a step's values are a lone adatom's. Other atoms first have to leave theirs.", "simulation": "Our own mean-field rate equations, with 15 sites a nm² and nothing fitted to measurements, ran from the clean face for up to 100 cycles. Residues can go on building up for thousands, so even a growth that isn't marked as still changing may later fall, or stop. By-products never return, one with a metal, Si or B but no C or H leaves no faster than its vapour pressure in that functional allows (where it isn't also a reactant, and the calculated solids and 100 Pa of O2 can make it up; RPBE's is often many powers of ten above the others', and can give false etching), and the face keeps its structure. In a cycle, residues stay on top and block the face, and a solid that their chemical potentials favour is only noted. The precursor was also run by itself, on the steps that all its cycles on this face share, and once more with its metal's carbides, nitrides, oxides and phosphides free to grow and one atomic layer of the film within reach. Any carbon of its own can also become graphite, with no barrier, in a third such run, and in no other. In those three its own O, and its N except on a nitride, are crowded as its other fragments are. No other solid has a surface of its own, so the model can miss the growth of an oxide that ends a real window. The cycles ended sooner only where they repeated exactly, or were very slow to integrate. Any others are marked as still changing if their deposit varied by over 5% plus 0.005 atoms a nm² in the last 30, unless they swing. A swing's mean can depend on the time steps. The metal and each calculated compound of the film's two elements can grow, with no barrier to nucleation or to mixing, though a bare metal atom reaches a compound only through its pure solid, and one atomic layer of the earlier film can react in each cycle, or in the whole of a reactant's run by itself. Many windows rest on that depth. Bare foreign adatoms that are under 1e-20 a site name no solid, unless the face also holds islands of them, or bare carbon chains.", "crowding": "A fragment's binding weakens as in DFT's layers of it, or of one with the same two or more atoms other than H, and steeply beyond the densest, which a small cell can make too sharp for a large ligand. Any other, and NH3, is raised by the layer's spreading pressure times its van der Waals footprint, and if it's volatile by at most its binding. Any attraction in DFT's layers is left out, unless single atoms gather into islands. A gas with a calculated vapour pressure counts as volatile above 1e-4 Pa, a sharp switch that can itself start or stop the growth. Only this cycle's own layers lend their curves, so another cycle on this face may crowd the same fragment differently. A molecule that may lie on top of the layer takes almost no room, so one that evaporates slowly can pile up past a layer. A metal complex's saddle is raised as its reactants are, and any other by the mean of its two sides. There are no hydrogen bonds between unlike species, so NH3 and H2O are hindered too much. In 5678 of our rev-vdW-DF2 calculations of a fragment or a saddle in a layer of another, made after this rule was chosen, the mean rise was 0.52 eV, and 0.80 eV by this rule, whose mean error was 0.50 eV (77% of the rises' mean size). 40% of those layers were of O, CO, Cl or F, and 75% on pure metals. A full layer can jam, since a step's products need their whole size in it, which can give a false lack of growth. Growth can be very sensitive to those sizes: making one residue 7% smaller cut one cycle's a hundredfold, and giving fragments that differ only in H their own sizes, in place of one, moved some onsets by over 200 K, in several functionals alike. The model also assumes that H crowds only H, that bare metal atoms crowd only each other, that a co-reactant's own O, N, halogen, Si, B, Al or Zn species crowd only each other (but for O beside a halide or oxide precursor), and that all the rest crowd each other. In DFT's layers those groups do crowd each other. The assumption stands in for a real layer's defects and for reactions on top of it, so the groups' amounts can add up to more than a real face holds. One further run has a single group. Where a layer was calculated in two cells, and its lone fragment binds more strongly in the wider one than in the narrower, that gain is left out, as is any smaller repulsion."}, "checks_against_measurements": ["This model missed our pass mark against published processes (70% of each outcome right, and temperatures within 50 K, better than guessing their median and 75% in order). So did an earlier version, whose cases guided its changes. It ran at its own doses, on flat faces, and is fitted to no case, but wasn't built blind to any. Growth counted, self-limited or not, at any temperature that the paper tried, unless one foreign solid stayed favoured. The figures are rev-vdW-DF2's. Its new cases are too few for a pass. Of 6 processes that grew the metal, it grew it in 3, but all of those are just old cases with one more dose. In 6 that grew an oxide or a nitride, it grew no metal, but nothing else either. For 7 precursors, its temperatures of decomposition were a mean 219 K from the published ones (42% of the absolute temperature; +162 K with its sign), or 120 K (23%; +40 K) if their carbon can become graphite, against 85 K for guessing their median. Many of the published ones are only upper bounds, and one is disputed. On the old cases, which are no test of the changes, it grew the metal in 19 of the 24 that did (RPBE in 4, and rev-vdW-DF2 in 2 if every adsorbate crowds every other), and wrongly in 3 of the 11 that didn't. It was off by 78 K (16%; +58 K) in 18 lowest reported temperatures of growth, against 47 K for guessing, and by 267 K (50%; +255 K) in 8 of decomposition, or 126 K (24%; +37 K) with graphite, against 86 K. Temperatures outside 50 to 650 °C count as those ends, and without graphite 9 of the 15 precursors didn't decompose below 650 °C. Most of the processes that grew the metal burn the ligands of Ru, Rh or Ir, and none confirms the model's growth from a chloride, or of a silicide or an aluminide.", "Against the tabulated enthalpies of 26 whole reactions of 12 precursors (halides, carbonyls and RuO₄), for each molecule of precursor, the mean absolute error was 1.57 eV (47% of the mean size) in rev-vdW-DF2, 1.59 (47%) in r²SCAN+rVV10, 1.94 (57%) in optB88-vdW and 1.76 (52%) in RPBE. Every one was too far uphill in every method, so the methods' spread doesn't show this error. VASP repeated three of them in all but RPBE, and was a further 0.05 to 0.36 eV uphill (2% to 13% of the error). In rev-vdW-DF2, 93 differences between them of over 0.3 eV (5.1 on average) were 15% off, and 95% had the right sign. So rev-vdW-DF2 missed our pass mark (0.5 eV and 15%). For 3 that burn two precursors' ligands, the mean absolute error was 5.53 eV (8.9% of the mean size) in rev-vdW-DF2, 4.46 (7.1%) in r²SCAN+rVV10, 5.67 (9.1%) in optB88-vdW and 4.88 (7.8%) in RPBE. So rev-vdW-DF2 missed our pass mark (the same).", "Against 15 barriers of small molecules on Ru, Rh, Ir and NiAl, derived from measurements (three are those of functionals that match molecular beams, one of them RPBE), the mean absolute error was 0.41 eV (46% of the mean size) in rev-vdW-DF2, 0.50 (55%) in r²SCAN+rVV10, 0.35 (39%) in optB88-vdW and 0.16 (18%) in RPBE. On average rev-vdW-DF2 put the 7 from the gas 0.56 eV (77%) too low, the 5 splittings on the surface 0.29 eV (31%) too low and the 3 recombinations 0.28 eV (22%) too high. In rev-vdW-DF2, 29 differences between them of over 0.2 eV (0.87 on average) were 58% off, and 86% had the right sign. So rev-vdW-DF2 missed our pass mark (0.2 eV and 25%, with differences under 50% off and 85% right in sign). RPBE met it. Trends between faces are barely tested. No measured case had a halogen, a precursor or a large ligand, or was on Mo or a silicide.", "Against 9 binding energies of H, O and small molecules on Ru, Rh and Ir, derived from measurements, the mean absolute error was 0.33 eV (29% of the mean size) in rev-vdW-DF2, 0.49 (43%) in r²SCAN+rVV10, 0.33 (29%) in optB88-vdW and 0.29 (25%) in RPBE. In rev-vdW-DF2, all of them were too strong. RPBE's error is mostly that of NH₃ and two alkanes, which it binds too weakly or not at all. In rev-vdW-DF2, 7 differences between them of over 0.2 eV (0.61 on average) were 25% off, and 100% had the right sign. So rev-vdW-DF2 missed our pass mark (0.2 eV and 25%, with differences under 50% off and 85% right in sign). Trends between faces are barely tested. No measured case had a halogen, a precursor or a large ligand, or was on Mo or a compound."], "this_network": {"fragments": 69, "steps": {"with a saddle": 86, "with no saddle on their lowest proposed path": 2, "with an estimated top": 6}, "layers": 12}, "how_steps_are_given": "Each functional's list is the reaction energy and the barrier (electronic, in eV), and log10 of the rate constant per second at 200, 300 and 400 °C. All are for the bare face, and count from reactants that lie apart, so crowding changes them. A rate is the constant times each reactant's coverage, and a landing's is for one site at its dose's pressure. The bonds and the prefactor are rev-vdW-DF2's, and the prefactor goes with the electronic barrier at 300 °C. The lists of fastest steps rank only scissions, chosen transfers and desorption, and not additions or most other reverse steps, which may be faster.", "cycle": {"simulation": "rev-vdW-DF2's at 400 °C", "outcome": "the cycles deposit an excess of the co-reactant's metal, with solid C favoured; the co-reactant by itself, from the clean face, goes on depositing its own metal", "route": "A closed route for one unit of film, which doesn't run at any useful rate. It's pieced together from the commonest steps in any of that simulation's cycles, with a preference for taking up a co-reactant and for ordinary by-products. It builds more of a large ligand than it takes up, by running that ligand's breakdown backwards. That is unlikely to be real, as the listed steps can make few other large molecules.", "net": {"reaction": "Ir(C2H4)2Cp(g) + 15/7 AlH(CH3)2(g) → IrAl(s) + 8/7 AlCp(g) + 2 C2H4(g) + 25/7 CH4(g)", "electronic energy, and free energy at 200, 300 and 400 °C with each gas at 1 bar, in eV": {"rev-vdW-DF2": [-4.09, -5.72, -6.08, -6.43], "r²SCAN+rVV10": [-4.09, -5.72, -6.08, -6.43], "optB88-vdW": [-3.94, -5.57, -5.94, -6.28], "RPBE": [-4.31, -5.94, -6.3, -6.65]}, "agreement": "The functionals agree on the sign at 300 °C, where they differ by up to 0.36 eV, or 6% of its mean size.", "by_other_methods": {"about": "Enthalpy at 298 K, partly from measurement. The gases and the solid's free atoms are in each method, in Gaussians, with rev-vdW-DF2's vibrations. The atoms condense by their elements' measured enthalpies of sublimation (CRC Handbook, 2000), and a compound forms from its elements in rev-vdW-DF2. It has no spin–orbit coupling, whose lowering of a heavy atom would put deposition further downhill. No rate or simulation uses it. Against the tabulated enthalpies of 12 reductions of gaseous halides and oxides by H₂, the mean absolute error was 0.46 eV (20% of the mean size) in ωB97M-V, 0.55 (23%) in ωB97M(2) and 0.35 (15%) in CCSD(T). So ωB97M-V missed our pass mark (0.5 eV and 15%). On the 26 reactions by which the slabs' methods were checked, the mean absolute error was 0.72 eV (21% of the mean size) in ωB97M-V, 0.85 (25%) in ωB97M(2) and 0.32 (9.4%) in CCSD(T). On the 3 that burn ligands, the mean absolute error was 1.68 eV (2.7% of the mean size) in ωB97M-V, 1.68 (2.7%) in ωB97M(2) and 0.32 (2.1%) in CCSD(T) (on the 1 that gave a value). No scored case had Rh or Ir.", "enthalpy_at_25_°C_eV": {"CCSD(T)": -3.42, "ωB97M-V": -3.59, "ωB97M(2)": -2.86}}}, "doses": [{"dose": "Ir(C2H4)2Cp", "sum": "Ir(C2H4)2Cp(g) + Al* + 2 CCHCHCC* → IrAl(s) + 3 CCHCHCHC* + 2 C2H4(g)", "steps": [{"step": "Ir(C2H4)2Cp(g) → Ir(C2H4)2(Cp)*", "rev-vdW-DF2": [-0.66, 0.0, 3.7, 3.6, 3.6], "r²SCAN+rVV10": [-0.84, 0.0, 3.7, 3.6, 3.6], "optB88-vdW": [-0.72, 0.0, 3.7, 3.6, 3.6], "RPBE": [0.39, 0.39, -5.7, -4.7, -4.0]}, {"step": "Ir(C2H4)2(Cp)* → Ir(cyclo[CCHCHCHCH])(C2H4)2* + H*", "rev-vdW-DF2": [-2.01, 0.09, 12.7, 12.6, 12.6], "r²SCAN+rVV10": [-2.34, 0.04, 13.0, 13.1, 13.0], "optB88-vdW": [-1.75, 0.16, 11.9, 12.0, 12.0], "RPBE": [-0.82, 0.31, 10.3, 10.6, 10.9], "bonds_at_the_saddle": "C–H 1.47 Å", "log10_prefactor": 13.4}, {"step": "Ir(cyclo[CCHCHCHCH])(C2H4)2* → Ir(C2H4)2* + cyclo[CCHCHCHCH]*", "rev-vdW-DF2": [0.42, 0.79, 5.2, 6.8, 7.9], "r²SCAN+rVV10": [0.56, 1.03, 2.7, 4.7, 6.1], "optB88-vdW": [0.23, 0.6, 7.3, 8.5, 9.3], "RPBE": [-0.02, 0.53, 8.0, 9.0, 9.8], "bonds_at_the_saddle": "Ir–C 2.44 Å", "log10_prefactor": 13.7}, {"step": "Ir(C2H4)2* → Ir(C2H4)* + C2H4*", "rev-vdW-DF2": [-0.13, 0.72, 5.9, 7.2, 8.1], "r²SCAN+rVV10": [-0.16, 0.76, 5.6, 6.9, 7.8], "optB88-vdW": [-0.05, 0.75, 5.6, 7.0, 7.9], "RPBE": [-0.27, 0.85, 4.6, 6.1, 7.1], "bonds_at_the_saddle": "Ir–C 2.38 Å", "log10_prefactor": 13.5}, {"step": "cyclo[CCHCHCHCH]* → cyclo[CCCHCHCH]* + H*", "rev-vdW-DF2": [-0.34, 0.47, 9.2, 9.9, 10.4], "r²SCAN+rVV10": [-0.44, 0.41, 9.9, 10.5, 10.9], "optB88-vdW": [-0.32, 0.5, 8.9, 9.7, 10.2], "RPBE": [-0.32, 0.5, 9.0, 9.7, 10.2], "bonds_at_the_saddle": "C–H 1.43 Å", "log10_prefactor": 14.1}, {"step": "cyclo[CCCHCHCH]* → CCHCHCHC*", "rev-vdW-DF2": [-0.34, 0.81, 4.7, 6.2, 7.2], "r²SCAN+rVV10": [-0.4, 0.86, 4.3, 5.8, 6.9], "optB88-vdW": [-0.27, 0.81, 4.8, 6.2, 7.2], "RPBE": [-0.35, 0.87, 4.1, 5.7, 6.8], "bonds_at_the_saddle": "C–C 2.25 Å", "log10_prefactor": 13.3}, {"step": "CCHCHCC* + H* → CCHCHCHC*", "times": "2", "rev-vdW-DF2": [-0.66, 1.27, -1.0, 1.3, 2.9], "r²SCAN+rVV10": [-0.67, 1.29, -1.2, 1.2, 2.8], "optB88-vdW": [-0.66, 1.31, -1.5, 0.9, 2.6], "RPBE": [-0.85, 1.28, -1.1, 1.2, 2.9], "bonds_at_the_saddle": "C–H 1.36 Å", "log10_prefactor": 12.5}, {"step": "Ir(C2H4)* → Ir* + C2H4*", "note": "Its lowest proposed path had no saddle. Any further barrier is the height of a pose on that path over the lowest one.", "rev-vdW-DF2": [0.43, 1.11, 1.0, 3.1, 4.6], "r²SCAN+rVV10": [0.42, 1.14, 0.7, 2.9, 4.4], "optB88-vdW": [0.43, 1.11, 1.0, 3.2, 4.7], "RPBE": [0.73, 1.48, -3.0, -0.1, 1.9], "log10_prefactor": 12.9}, {"step": "C2H4* → C2H4(g)", "times": "2", "rev-vdW-DF2": [1.34, 1.34, 3.1, 5.4, 7.0], "r²SCAN+rVV10": [1.57, 1.57, 0.6, 3.3, 5.2], "optB88-vdW": [1.24, 1.24, 4.1, 6.3, 7.7], "RPBE": [0.69, 0.69, 10.0, 11.1, 11.9], "log10_prefactor": 17.2}, {"step": "Ir* → Ir(s)", "reaction_energy_eV": {"rev-vdW-DF2": -1.71, "r²SCAN+rVV10": -1.82, "optB88-vdW": -1.55, "RPBE": -1.53}}, {"step": "Ir(s) + Al* → IrAl(s)", "reaction_energy_eV": {"rev-vdW-DF2": -0.97, "r²SCAN+rVV10": -1.13, "optB88-vdW": -0.99, "RPBE": -1.17}}]}, {"dose": "AlH(CH3)2", "sum": "15/7 AlH(CH3)2(g) + 3 CCHCHCHC* → 8/7 AlCp(g) + Al* + 2 CCHCHCC* + 25/7 CH4(g)", "steps": [{"step": "AlH(CH3)2(g) → AlH(CH3)2*", "times": "15/7", "rev-vdW-DF2": [-2.85, 0.0, 3.7, 4.8, 4.9], "r²SCAN+rVV10": [-3.22, 0.0, 2.7, 4.1, 4.8], "optB88-vdW": [-2.78, 0.0, 3.6, 4.7, 4.9], "RPBE": [-2.13, 0.0, 4.6, 5.0, 4.9]}, {"step": "CCHCHCHC* → cyclo[CCCHCHCH]*", "times": "8/7", "rev-vdW-DF2": [0.34, 1.15, 1.1, 3.2, 4.7], "r²SCAN+rVV10": [0.4, 1.26, 0.0, 2.3, 3.9], "optB88-vdW": [0.27, 1.08, 2.0, 3.9, 5.3], "RPBE": [0.35, 1.22, 0.4, 2.6, 4.2], "bonds_at_the_saddle": "C–C 2.25 Å", "log10_prefactor": 13.4}, {"step": "CCHCHCHC* → CCHCHCC* + H*", "times": "13/7", "rev-vdW-DF2": [0.66, 1.93, -6.2, -2.8, -0.4], "r²SCAN+rVV10": [0.67, 1.96, -6.4, -3.0, -0.6], "optB88-vdW": [0.66, 1.97, -6.6, -3.2, -0.7], "RPBE": [0.85, 2.13, -8.3, -4.5, -1.9], "bonds_at_the_saddle": "C–H 1.36 Å", "log10_prefactor": 14.2}, {"step": "AlH(CH3)2* → Al(CH3)2* + H*, with no saddle by assumption", "times": "15/7", "note": "Many starts of AlH(CH3)2* fell apart as they relaxed on the learned potential PET-MAD, so the simulation lets it split and rejoin with no saddle, beside any path that has one. DFT didn't test that.", "reaction_energy_eV": {"rev-vdW-DF2": -0.04, "r²SCAN+rVV10": -0.11, "optB88-vdW": 0.06, "RPBE": 0.06}}, {"step": "Al(CH3)2* → Al(CH3)* + CH3*", "times": "15/7", "rev-vdW-DF2": [-0.39, 0.22, 11.0, 11.3, 11.6], "r²SCAN+rVV10": [-0.37, 0.15, 11.7, 11.9, 12.1], "optB88-vdW": [-0.41, 0.28, 10.4, 10.8, 11.1], "RPBE": [-0.46, 0.29, 10.2, 10.7, 11.0], "bonds_at_the_saddle": "Al–C 3.54 Å", "log10_prefactor": 13.2}, {"step": "Al(CH3)* → Al* + CH3*", "times": "15/7", "rev-vdW-DF2": [0.83, 1.61, -4.8, -1.8, 0.3], "r²SCAN+rVV10": [0.93, 1.88, -7.7, -4.2, -1.7], "optB88-vdW": [0.87, 1.64, -5.1, -2.0, 0.1], "RPBE": [1.12, 1.93, -8.1, -4.6, -2.1], "bonds_at_the_saddle": "Al–C 2.67 Å", "log10_prefactor": 12.4}, {"step": "CH3* → CH2* + H*", "times": "5/7", "rev-vdW-DF2": [-0.05, 0.48, 8.1, 8.8, 9.3], "r²SCAN+rVV10": [-0.17, 0.39, 9.1, 9.6, 10.0], "optB88-vdW": [0.07, 0.62, 6.6, 7.6, 8.2], "RPBE": [0.08, 0.59, 7.0, 7.8, 8.5], "bonds_at_the_saddle": "C–H 1.55 Å", "log10_prefactor": 13.0}, {"step": "CH2* → CH* + H*", "times": "5/7", "rev-vdW-DF2": [-0.15, 0.59, 7.9, 8.8, 9.5], "r²SCAN+rVV10": [-0.21, 0.63, 7.5, 8.5, 9.2], "optB88-vdW": [-0.09, 0.59, 7.9, 8.8, 9.5], "RPBE": [-0.16, 0.7, 6.7, 7.9, 8.7], "bonds_at_the_saddle": "C–H 1.48 Å", "log10_prefactor": 14.0}, {"step": "CH* → C* + H*", "times": "3/7", "rev-vdW-DF2": [0.35, 1.32, -0.3, 2.0, 3.7], "r²SCAN+rVV10": [0.32, 1.48, -1.9, 0.6, 2.5], "optB88-vdW": [0.33, 1.23, 0.7, 2.8, 4.3], "RPBE": [0.6, 1.56, -2.7, 0.0, 1.9], "bonds_at_the_saddle": "C–H 1.58 Å", "log10_prefactor": 13.7}, {"step": "CH* + C* → CHC*", "times": "2/7", "rev-vdW-DF2": [-1.0, 1.06, 1.4, 3.3, 4.7], "r²SCAN+rVV10": [-1.05, 1.16, 0.3, 2.4, 3.9], "optB88-vdW": [-1.03, 1.06, 1.4, 3.4, 4.7], "RPBE": [-1.08, 1.23, -0.4, 1.9, 3.5], "bonds_at_the_saddle": "C–C 2.19 Å", "log10_prefactor": 12.7}, {"step": "2 CHC* → CCHCHC*", "times": "1/7", "rev-vdW-DF2": [-0.66, 1.19, 0.5, 2.8, 4.3], "r²SCAN+rVV10": [-0.38, 1.45, -2.2, 0.5, 2.4], "optB88-vdW": [-0.69, 1.08, 1.7, 3.7, 5.1], "RPBE": [-0.73, 1.17, 0.7, 2.9, 4.5], "bonds_at_the_saddle": "C–C 2.20 Å", "log10_prefactor": 13.2}, {"step": "cyclo[CCCHCHCH]* + H* → cyclo[CCHCHCHCH]*", "times": "8/7", "rev-vdW-DF2": [0.34, 0.81, 3.6, 5.1, 6.2], "r²SCAN+rVV10": [0.44, 0.85, 3.2, 4.8, 5.9], "optB88-vdW": [0.32, 0.82, 3.5, 5.0, 6.1], "RPBE": [0.32, 0.81, 3.6, 5.1, 6.1], "bonds_at_the_saddle": "C–H 1.43 Å", "log10_prefactor": 12.2}, {"step": "cyclo[CCHCHCHCH]* + H* → (Cp)*", "times": "8/7", "rev-vdW-DF2": [-0.39, 0.52, 7.0, 8.0, 8.7], "r²SCAN+rVV10": [-0.38, 0.54, 6.9, 7.9, 8.5], "optB88-vdW": [-0.37, 0.55, 6.7, 7.7, 8.4], "RPBE": [-0.34, 0.52, 7.0, 8.0, 8.7], "bonds_at_the_saddle": "C–H 1.57 Å", "log10_prefactor": 12.6}, {"step": "Al* + (Cp)* → Al(Cp)*", "times": "8/7", "rev-vdW-DF2": [-0.46, 0.7, 5.8, 7.1, 8.0], "r²SCAN+rVV10": [-0.56, 0.77, 5.1, 6.5, 7.5], "optB88-vdW": [-0.6, 0.61, 6.8, 7.9, 8.7], "RPBE": [-1.13, 0.61, 6.9, 8.0, 8.7], "bonds_at_the_saddle": "Al–C 3.20 Å", "log10_prefactor": 13.3}, {"step": "Al(Cp)* → AlCp(g)", "times": "8/7", "rev-vdW-DF2": [3.34, 3.34, -18.3, -12.3, -8.1], "r²SCAN+rVV10": [3.92, 3.92, -24.4, -17.3, -12.4], "optB88-vdW": [3.28, 3.28, -17.6, -11.7, -7.6], "RPBE": [2.67, 2.67, -11.0, -6.3, -3.0], "log10_prefactor": 17.2}, {"step": "CCHCHC* + H* → CHCHCHC*", "times": "1/7", "rev-vdW-DF2": [0.31, 0.64, 5.8, 7.0, 7.8], "r²SCAN+rVV10": [0.38, 0.65, 5.7, 6.9, 7.7], "optB88-vdW": [0.21, 0.67, 5.5, 6.7, 7.6], "RPBE": [0.19, 0.64, 5.8, 7.0, 7.8], "bonds_at_the_saddle": "C–H 1.49 Å", "log10_prefactor": 12.6}, {"step": "CHCHCHC* → CHCHCC* + H*", "times": "1/7", "rev-vdW-DF2": [0.03, 1.24, 1.5, 3.5, 5.0], "r²SCAN+rVV10": [-0.15, 1.26, 1.3, 3.4, 4.8], "optB88-vdW": [0.09, 1.29, 1.0, 3.1, 4.6], "RPBE": [0.12, 1.33, 0.5, 2.7, 4.3], "bonds_at_the_saddle": "C–H 1.49 Å", "log10_prefactor": 14.4}, {"step": "CHCHCC* + C* → CCHCHCC*", "times": "1/7", "rev-vdW-DF2": [-0.93, 0.93, 3.1, 4.8, 6.0], "r²SCAN+rVV10": [-0.74, 1.08, 1.5, 3.5, 4.9], "optB88-vdW": [-0.98, 0.87, 3.8, 5.4, 6.5], "RPBE": [-1.12, 0.68, 5.7, 7.0, 7.9], "bonds_at_the_saddle": "C–C 2.19 Å", "log10_prefactor": 13.0}, {"step": "CH3* + H* → CH4*", "times": "25/7", "rev-vdW-DF2": [0.08, 0.73, 4.5, 5.8, 6.8], "r²SCAN+rVV10": [0.18, 0.71, 4.7, 6.0, 6.9], "optB88-vdW": [0.0, 0.77, 4.1, 5.5, 6.5], "RPBE": [-0.23, 0.7, 4.7, 6.1, 7.0], "bonds_at_the_saddle": "C–H 1.48 Å", "log10_prefactor": 12.3}, {"step": "CH4* → CH4(g)", "times": "25/7", "rev-vdW-DF2": [0.12, 0.12, 11.6, 11.6, 11.6], "r²SCAN+rVV10": [0.14, 0.14, 11.4, 11.5, 11.5], "optB88-vdW": [0.16, 0.16, 11.3, 11.3, 11.4], "RPBE": [-0.05, 0.0, 13.0, 13.1, 12.9], "log10_prefactor": 12.7}]}]}, "competing_reactions": {"fastest_steps_of_each_reactant_and_ligand": {"Ir(C2H4)2(Cp)*": [{"step": "Ir(C2H4)2(Cp)* → Ir(cyclo[CCHCHCHCH])(C2H4)2* + H*", "values": "as above"}, {"step": "Ir(C2H4)2(Cp)* → Ir(C2H4)2Cp(g)", "rev-vdW-DF2": [0.66, 0.66, 11.1, 12.1, 12.8], "r²SCAN+rVV10": [0.84, 0.84, 9.2, 10.6, 11.5], "optB88-vdW": [0.72, 0.72, 10.5, 11.7, 12.4], "RPBE": [-0.39, 0.0, 13.0, 13.1, 13.1], "log10_prefactor": 18.0}, {"step": "Ir(C2H4)2(Cp)* + H* → Ir(C2H4)2* + CpH*", "note": "Its top is the highest of several saddles.", "rev-vdW-DF2": [-2.15, 0.99, -0.4, 1.4, 2.7], "r²SCAN+rVV10": [-2.41, 0.98, -0.3, 1.5, 2.8], "optB88-vdW": [-2.03, 1.03, -0.8, 1.1, 2.4], "RPBE": [-1.35, 1.72, -8.2, -5.0, -2.8], "bonds_at_the_saddle": "Ir–C 2.12 Å, C–H 2.31 Å", "log10_prefactor": 10.1}], "AlH(CH3)2*": [{"step": "AlH(CH3)2* → Al(CH3)2* + H*, with no saddle by assumption", "values": "as above"}, {"step": "AlH(CH3)2* → Al(CH3)2* + H*", "rev-vdW-DF2": [-0.04, 0.31, 10.5, 11.0, 11.4], "r²SCAN+rVV10": [-0.11, 0.34, 10.2, 10.7, 11.1], "optB88-vdW": [0.06, 0.33, 10.3, 10.8, 11.2], "RPBE": [0.06, 0.31, 10.4, 11.0, 11.3], "bonds_at_the_saddle": "Al–H 3.62 Å", "log10_prefactor": 13.7}, {"step": "AlH(CH3)2* → AlH(CH3)* + CH3*", "rev-vdW-DF2": [-0.35, 0.36, 8.0, 8.6, 9.1], "r²SCAN+rVV10": [-0.43, 0.28, 8.9, 9.4, 9.7], "optB88-vdW": [-0.26, 0.42, 7.4, 8.1, 8.7], "RPBE": [-0.32, 0.5, 6.5, 7.4, 8.1], "bonds_at_the_saddle": "Al–C 2.71 Å", "log10_prefactor": 11.8}, {"step": "AlH(CH3)2* → AlH(CH3)2(g)", "rev-vdW-DF2": [2.85, 2.85, -12.7, -7.6, -4.0], "r²SCAN+rVV10": [3.22, 3.22, -16.6, -10.8, -6.8], "optB88-vdW": [2.78, 2.78, -11.9, -6.9, -3.4], "RPBE": [2.13, 2.13, -5.0, -1.2, 1.4], "log10_prefactor": 17.5}], "C2H4*": [{"step": "C2H4* → CH2CH* + H*", "rev-vdW-DF2": [0.05, 0.68, 6.7, 7.7, 8.5], "r²SCAN+rVV10": [-0.02, 0.64, 7.2, 8.1, 8.8], "optB88-vdW": [0.14, 0.8, 5.4, 6.7, 7.5], "RPBE": [0.14, 0.78, 5.6, 6.8, 7.7], "bonds_at_the_saddle": "C–H 1.52 Å", "log10_prefactor": 13.7}, {"step": "C2H4* → C2H4(g)", "values": "as above"}, {"step": "C2H4* → 2 CH2*", "rev-vdW-DF2": [0.96, 1.93, -6.7, -3.3, -0.9], "r²SCAN+rVV10": [0.93, 2.05, -7.9, -4.3, -1.7], "optB88-vdW": [1.05, 1.9, -6.4, -3.0, -0.6], "RPBE": [1.05, 2.03, -7.7, -4.1, -1.6], "bonds_at_the_saddle": "C–C 2.75 Å", "log10_prefactor": 13.7}], "(Cp)*": [{"step": "(Cp)* → cyclo[CCHCHCHCH]* + H*", "rev-vdW-DF2": [0.39, 0.91, 4.9, 6.4, 7.4], "r²SCAN+rVV10": [0.38, 0.91, 4.8, 6.4, 7.4], "optB88-vdW": [0.37, 0.92, 4.7, 6.3, 7.3], "RPBE": [0.34, 0.85, 5.5, 6.9, 7.9], "bonds_at_the_saddle": "C–H 1.57 Å", "log10_prefactor": 14.4}], "CH3*": [{"step": "CH3* → CH2* + H*", "values": "as above"}, {"step": "CH3* → CH3(g)", "rev-vdW-DF2": [2.04, 2.04, -4.9, -1.3, 1.1], "r²SCAN+rVV10": [1.93, 1.93, -3.6, -0.3, 2.0], "optB88-vdW": [1.99, 1.99, -4.3, -0.9, 1.5], "RPBE": [1.58, 1.58, 0.1, 2.8, 4.6], "log10_prefactor": 16.6}]}, "the_precursor_alone": {"about": "One dose and purge of the precursor on the clean face at 400 °C, in rev-vdW-DF2's simulation.", "gases_given_off_less_taken_up_per_nm2": {"H2(g)": 6.6, "C2H4(g)": 4.6, "Ir(C2H4)2Cp(g)": -3.0}, "left_on_each_nm2": {"CCHCHCC*": 1.8, "CCHCHCHC*": 1.3, "C2*": 1.0, "CCHCHC*": 0.21, "Ir*": 0.065}, "one_of_its_routes": "Ir(C2H4)2Cp(g) → Ir(s) + CCHCHCHC* + 2 C2H4(g) + H2(g)", "steps": [{"step": "Ir(C2H4)2Cp(g) → Ir(C2H4)2(Cp)*", "values": "as above"}, {"step": "Ir(C2H4)2(Cp)* → Ir(cyclo[CCHCHCHCH])(C2H4)2* + H*", "values": "as above"}, {"step": "Ir(cyclo[CCHCHCHCH])(C2H4)2* → Ir(C2H4)2* + cyclo[CCHCHCHCH]*", "values": "as above"}, {"step": "Ir(C2H4)2* → Ir(C2H4)* + C2H4*", "values": "as above"}, {"step": "cyclo[CCHCHCHCH]* → cyclo[CCCHCHCH]* + H*", "values": "as above"}, {"step": "cyclo[CCCHCHCH]* → CCHCHCHC*", "values": "as above"}, {"step": "Ir(C2H4)* → Ir* + C2H4*", "values": "as above"}, {"step": "C2H4* → C2H4(g)", "times": "2", "values": "as above"}, {"step": "2 H* → H2*, with no saddle by assumption", "note": "Many starts of H2* fell apart as they relaxed on the learned potential PET-MAD, so the simulation lets it split and rejoin with no saddle, beside any path that has one. DFT didn't test that.", "reaction_energy_eV": {"rev-vdW-DF2": 1.2, "r²SCAN+rVV10": 1.43, "optB88-vdW": 1.09, "RPBE": 1.04}}, {"step": "H2* → H2(g)", "rev-vdW-DF2": [0.04, 0.04, 11.7, 11.6, 11.5], "r²SCAN+rVV10": [0.04, 0.04, 11.7, 11.6, 11.5], "optB88-vdW": [0.06, 0.06, 11.5, 11.5, 11.4], "RPBE": [-0.01, 0.0, 12.2, 12.0, 11.9], "log10_prefactor": 11.9}, {"step": "Ir* → Ir(s)", "values": "as above"}]}, "by_thermodynamics": {"about": "Each reactant's most favourable overall reaction by itself or with the film, whatever its rate, among the calculated solids and this network's gases, by rev-vdW-DF2's free energy at 300 °C.", "Ir(C2H4)2Cp": {"reaction": "Ir(C2H4)2Cp(g) → Ir(s) + 23/4 C(s) + 13/4 CH4(g)", "electronic energy, and free energy at 200, 300 and 400 °C with each gas at 1 bar, in eV": {"rev-vdW-DF2": [-5.13, -6.44, -6.68, -6.92], "r²SCAN+rVV10": [-5.27, -6.58, -6.82, -7.06], "optB88-vdW": [-5.21, -6.52, -6.77, -7.0], "RPBE": [-4.32, -5.63, -5.88, -6.11]}, "agreement": "The functionals agree on the sign at 300 °C, where they differ by up to 0.94 eV, or 14% of its mean size."}, "AlH(CH3)2": {"reaction": "1/2 IrAl(s) + AlH(CH3)2(g) → 1/2 IrAl3(s) + 1/4 C(s) + 7/4 CH4(g)", "electronic energy, and free energy at 200, 300 and 400 °C with each gas at 1 bar, in eV": {"rev-vdW-DF2": [-1.92, -1.93, -1.95, -1.97], "r²SCAN+rVV10": [-2.09, -2.1, -2.12, -2.14], "optB88-vdW": [-1.79, -1.79, -1.82, -1.84], "RPBE": [-1.88, -1.88, -1.91, -1.93]}, "agreement": "The functionals agree on the sign at 300 °C, where they differ by up to 0.30 eV, or 15% of its mean size."}}, "decomposition_in_the_gas": {"method": "Single points in Gaussian bases in our DFT code, on PBE0-D3(BJ) structures, for the single steps that a search with the learned potential OrbMol-v2 found likeliest. Saddles have transition-state theory's rates, and bonds that break without one a ceiling, from rejoining at every collision. The rates are for 10 Pa of the vapour in 100 Pa of N2, and are forward ones alone, so less is lost where the products rejoin. Surfaces, chains and routes of several steps aren't counted, and can be far faster. Against 5 measured rates of silanes' and aluminium alkyls' eliminations at high pressure, the rates were off by a mean factor of 18.1 in ωB97M-V, 19.8 in PBE0-D3(BJ) and 86.0 in r²SCAN-D4. As free-energy barriers, in ωB97M-V, 8 differences between them of over 0.2 eV (0.68 on average) were 29% off, and 100% had the right sign. So ωB97M-V missed our pass mark (tenfold, with differences under 50% off and 85% right in sign). No transition metal's rate was checked, nor the slowing at low pressure. These rates aren't in the simulation.", "Ir(C2H4)2Cp": {"fastest_at_400_°C": "Ir(C2H4)2Cp → Ir(C2H4)Cp + C2H4", "log10 of a ceiling on the calculated channels' forward rate per second at 200, 300 and 400 °C": {"ωB97M-V": [-3.6, 0.2, 2.9], "PBE0-D3(BJ)": [-4.6, -0.6, 2.2], "r²SCAN-D4": [-4.5, -0.5, 2.4], "ωB97M(2)": [-5.3, -1.1, 1.8], "CCSD(T)": [-4.0, -0.1, 2.7]}}, "AlH(CH3)2": {"fastest_at_400_°C": "AlH(CH3)2 → AlH(CH3) + CH3", "log10 of a ceiling on the calculated channels' forward rate per second at 200, 300 and 400 °C": {"ωB97M-V": [-20.9, -14.0, -9.5], "PBE0-D3(BJ)": [-19.9, -12.5, -7.8], "r²SCAN-D4": [-18.8, -11.5, -6.9], "ωB97M(2)": [-21.1, -13.9, -9.3], "CCSD(T)": [-20.2, -13.2, -8.7]}, "notes_on_the_results": {"doubts": ["The splitting of Al2H2(CH3)4 or Al3H3(CH3)6 isn't counted as decomposition. In ωB97M-V, under 0.1% of the formula units in 10 Pa are single AlH(CH3)2 at 100 °C, and 99.9% at 400 °C. The total lacks their reactions with each other, and the oligomers' own channels."]}}}}, "simulated_growth": {"about": "Simulated every 25 °C. Growth is the metal's atoms a nm² in the last cycle, and counts from 0.15. It's unlimited, as in chemical vapour deposition, if it's over 30 or if a dose of the precursor by itself still deposits over a quarter as much after 200 to 1,900 s of it, on the shared steps, which lack any traps or routes that this cycle's add. That deposit may then still be changing, by tenfold or more. What one reactant deposits otherwise is named at about that share, and etching is a net loss of the metal. Such rates assume an endless supply of gas. Self-limited growth needn't be saturated, since the cycle may clear the residues that stop a reactant by itself. A window is where growth is self-limited, the metal's share of the deposit is within 9 at.% of the film's, the precursor doesn't go on depositing with its residues, and no foreign solid is named. One is named only if it's favoured at the end of every dose (in unlimited growth, of the precursor's), among the elements and the incomplete set of compounds, nearly all binary, that were calculated. The face also has to hold over one atom a nm² of each of its foreign elements, even if only in whole ligands, so a solid may be favoured within a window too. Of several, the one that gains most for each of its atoms is named, though another may be more stable. All four functionals put every checked deposition from a halide, a carbonyl or RuO4 too far uphill, by about half of its enthalpy's mean size, so a lack of growth, or etching, may be false even where they agree.", "doubt": "The precursor's carbon has no sink in the model's main runs, so any that stays shuts the face, and limits the growth by assumption. A lack of deposition by the precursor alone, or a window's upper end, is therefore no sign that it's stable. In the other limit, if its carbon can also become graphite with no barrier, which may be too easy, the precursor alone first goes on depositing at 425 °C in rev-vdW-DF2. Only bare C atoms and chains become graphite, so any other fragments can jam the face, and delay that by over 100 K.", "rev-vdW-DF2": {"outcomes": {"50 to 75 °C": "no growth of IrAl", "100 to 250 °C": "no growth of IrAl, with solid C favoured", "275 °C": "no growth of IrAl, with solid C favoured; the co-reactant by itself, from the clean face, goes on depositing its own metal", "300 to 650 °C": "the cycles deposit an excess of the co-reactant's metal, with solid C favoured; the co-reactant by itself, from the clean face, goes on depositing its own metal"}, "°C": [100, 150, 200, 250, 300, 350, 400], "Ir in a cycle": [0, 0, 0, 0, 0, 0, 0], "Al in a cycle": [0, 0, 0, 0.11, 1.7, 17, 150], "Ir from the precursor alone, with no sink for its carbon": [0.021, 0, 0, 0, 0, 0, 0], "Ir from the precursor alone, if its residues can form solids, and its carbon graphite, with no barrier": [0.021, 0, 0, 0, 0, 0, 0], "atoms from AlH(CH3)2 alone, in one dose after a long exposure of the clean face": [0, 0, 0, 0.085, 1.7, 17, 150], "still_changing_in_the_last_cycle": "250 °C", "C left in broken ligands by its first dose": [11, 13, 18, 19, 19, 19, 18], "at_275_°C_where_the_cycles_give_no_growth": {"left_on_each_nm2": {"Al*": 16, "Al(CH3)*": 7.7, "CCHCHCHC*": 3.4, "CCHCHC*": 0.58}}}, "r²SCAN+rVV10": {"outcomes": {"50 to 175 °C": "no growth of IrAl", "200 to 325 °C": "no growth of IrAl, with solid C favoured", "350 to 375 °C": "no growth of IrAl, with solid C favoured; the co-reactant by itself, from the clean face, goes on depositing its own metal", "400 to 650 °C": "the cycles deposit an excess of the co-reactant's metal, with solid C favoured; the co-reactant by itself, from the clean face, goes on depositing its own metal"}, "°C": [100, 150, 200, 250, 300, 350, 400], "Ir in a cycle": [0, 0, 0, 0, 0, 0, 0], "Al in a cycle": [0, 0, 0, 0, 0.012, 0.015, 2.7], "Ir from the precursor alone, with no sink for its carbon": [0.027, 0, 0, 0, 0, 0, 0], "Ir from the precursor alone, if its residues can form solids, and its carbon graphite, with no barrier": [0.027, 0, 0.01, 0, 0, 0, 0], "atoms from AlH(CH3)2 alone, in one dose after a long exposure of the clean face": [0, 0, 0, 0, 0, 0.17, 2.2], "still_changing_in_the_last_cycle": "100 and 350 °C", "C left in broken ligands by its first dose": [11, 14, 18, 17, 19, 18, 17], "at_375_°C_where_the_cycles_give_no_growth": {"left_on_each_nm2": {"Al*": 16, "Al(CH3)*": 8.2, "CCHCHCHC*": 2.4, "CCHCHC*": 1.5}}}, "optB88-vdW": {"outcomes": {"50 to 250 °C": "no growth of IrAl, with solid C favoured", "275 to 300 °C": "no growth of IrAl, with solid C favoured; the co-reactant by itself, from the clean face, goes on depositing its own metal", "325 to 650 °C": "the cycles deposit an excess of the co-reactant's metal, with solid C favoured; the co-reactant by itself, from the clean face, goes on depositing its own metal"}, "°C": [100, 150, 200, 250, 300, 350, 400], "Ir in a cycle": [0, 0, 0, 0, 0, 0, 0], "Al in a cycle": [0, 0, 0, 0.059, 0.95, 10, 89], "Ir from the precursor alone, with no sink for its carbon": [0.021, 0, 0, 0, 0, 0, 0], "Ir from the precursor alone, if its residues can form solids, and its carbon graphite, with no barrier": [0.021, 0, 0, 0, 0, 0, 0.099], "atoms from AlH(CH3)2 alone, in one dose after a long exposure of the clean face": [0, 0, 0, 0, 0.89, 10, 89], "still_changing_in_the_last_cycle": "250 to 275 °C", "C left in broken ligands by its first dose": [11, 14, 19, 19, 19, 19, 19], "at_300_°C_where_the_cycles_give_no_growth": {"left_on_each_nm2": {"Al*": 16, "Al(CH3)*": 7.6, "CCHCHCHC*": 2.9, "CCHCHCC*": 0.83}}}, "RPBE": {"outcomes": {"50 to 350 °C": "no growth of IrAl, with solid C favoured", "375 °C": "no growth of IrAl, with solid C favoured; the co-reactant by itself, from the clean face, goes on depositing its own metal", "400 to 650 °C": "the cycles deposit an excess of the co-reactant's metal, with solid C favoured; the co-reactant by itself, from the clean face, goes on depositing its own metal"}, "°C": [100, 150, 200, 250, 300, 350, 400], "Ir in a cycle": [0, 0, 0, 0, 0, 0, 0], "Al in a cycle": [0, 0, 0, 0, 0, 0.089, 1.2], "Ir from the precursor alone, with no sink for its carbon": [0, 0, 0, 0, 0, 0, 0], "Ir from the precursor alone, if its residues can form solids, and its carbon graphite, with no barrier": [0, 0, 0, 0, 0, 0, 0], "atoms from AlH(CH3)2 alone, in one dose after a long exposure of the clean face": [0, 0, 0, 0, 0, 0.061, 0.84], "still_changing_in_the_last_cycle": "375 °C", "C left in broken ligands by its first dose": [0, 0, 0, 0, 0, 0, 0], "at_375_°C_where_the_cycles_give_no_growth": {"left_on_each_nm2": {"Al*": 16, "Al(CH3)*": 6.9, "C2*": 2.0, "CCHCHC*": 1.1}, "most_limiting_step": "The face is still slowly filling with C, of which the doses remove less than they bring."}}, "rev-vdW-DF2, if every adsorbate crowds every other": {"50 to 250 °C": "no growth of IrAl", "275 to 300 °C": "no growth of IrAl, with solid C favoured; the co-reactant by itself, from the clean face, goes on depositing its own metal", "325 to 650 °C": "the cycles deposit an excess of the co-reactant's metal, with solid C favoured; the co-reactant by itself, from the clean face, goes on depositing its own metal"}}, "one_simulated_cycle": {"about": "Cycle 82 of rev-vdW-DF2's simulation at 400 °C, on each nm². Only the largest amounts are given.", "doses": [{"dose": "Ir(C2H4)2Cp", "gases_given_off_less_taken_up": {"H2(g)": 0.28, "CH3(g)": 0.064, "C2H2(g)": 0.0085}, "left_after_its_purge": {"Al*": 16, "Al(CH3)*": 6.8, "CCHCHCC*": 2.4, "CCHCHCHC*": 1.1, "CCHCHC*": 0.48}, "change_in_solids": {"Al(s)": 0.083}}, {"dose": "AlH(CH3)2", "gases_given_off_less_taken_up": {"CH3(g)": 210, "H2(g)": 160, "AlH(CH3)2(g)": -150, "C2H2(g)": 42, "CH4(g)": 4.2, "AlCp(g)": 0.047}, "left_after_its_purge": {"Al*": 16, "Al(CH3)*": 6.8, "CCHCHCC*": 1.9, "CCHCHCHC*": 1.7, "CCHCHC*": 0.48}, "change_in_solids": {"Al(s)": 150}}]}, "simulated_window_up_to_400_°C": {"rev-vdW-DF2": "none", "r²SCAN+rVV10": "none", "optB88-vdW": "none", "RPBE": "none", "agreement": "No functional has one.", "rev-vdW-DF2, if every adsorbate crowds every other": "none"}}